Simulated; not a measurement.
{"formula": "C7H2BrF4NO", "space_group": "P-1", "property": "band gap", "method": {"name": "HSE06, without phonons or spin–orbit coupling, but for the values that name the coupling", "program": "dft", "known_error": ""}, "notes": ["HSE06's band edges were sought on its k-mesh, at points where the ground state's bands lie at or near their edges, and where its own levels pointed to a narrower gap. So a place that symmetry doesn't fix is usually taken from those bands, and is only rough.", "Coordinates of k are in the reciprocal axes of the conventional cell."], "structure": {"cell": {"a": 4.198, "b": 5.9, "c": 15.21, "alpha": 81.23, "beta": 83.19, "gamma": 86.78}, "sites": [["C", "2i", 0.0266, 0.4114, 0.319], ["C", "2i", 0.0289, 0.7289, 0.1962], ["C", "2i", 0.1123, 0.2956, 0.4045], ["C", "2i", 0.1165, 0.6315, 0.2789], ["C", "2i", 0.1525, 0.3895, 0.8512], ["C", "2i", 0.1614, 0.7021, 0.7293], ["C", "2i", 0.248, 0.6071, 0.8124], ["H", "2i", 0.0148, 0.1276, 0.4292], ["H", "2i", 0.4895, 0.3458, 0.5542], ["O", "2i", 0.3502, 0.2495, 0.5285], ["N", "2i", 0.2978, 0.3858, 0.4495], ["Br", "2i", 0.2696, 0.2579, 0.9626], ["F", "2i", 0.1225, 0.9394, 0.1626], ["F", "2i", 0.2643, 0.9102, 0.6947], ["F", "2i", 0.2946, 0.7559, 0.3192], ["F", "2i", 0.4282, 0.7264, 0.8537]], "relaxed_in": "r²SCAN+rVV10", "starting_structure": "a measured one from the Crystallography Open Database"}, "values": {"band_gap_eV": 3.69, "gap_type": "indirect", "valence_top_at": "zone-boundary point k = (0.5, 0, 0.5)", "conduction_bottom_at": "near k = (0, 0.08, 0.33)", "least_direct_gap_eV": 3.81, "least_direct_gap_at": "Γ", "band_gap_with_spin_orbit_eV": 3.69}, "ground_state": {"method": "r²SCAN+rVV10", "program": "dft", "energy_above_hull_meV_per_atom": 397, "band_gap_eV": 2.91, "magnetic_order": "none"}, "notes_on_the_results": {"notes": ["Spin–orbit coupling doesn't change the gap in r²SCAN on this structure, and so is taken not to change HSE06's."]}, "run_times": {"this_property": ["HSE06 single point with band energies (32 atoms, 32 k-points, bands at 6 k-points): 29 s on 16 vCPUs (AMD EPYC).", "r²SCAN single point, 2 runs (32 atoms): 7 s (32 k-points) and 16 s (120 k-points) on 16 vCPUs (AMD EPYC).", "r²SCAN single point with band energies, 2 runs (32 atoms, 32 k-points): 11 s (bands at 53 k-points) and 14 s (bands at 102 k-points) on 16 vCPUs (AMD EPYC).", "r²SCAN+SOC single point with band energies (32 atoms, 32 k-points, with a search for the band edges over many further k-points): 20 s on 16 vCPUs (AMD EPYC).", "Together these used 26 vCPU-minutes.", "Of these, the runs added for a study of the band edges with spin–orbit coupling (methods run: r²SCAN, r²SCAN+SOC) used 18 vCPU-minutes.", "A calculation may also rest on runs that weren't added for it."]}}